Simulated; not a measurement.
{"formula": "MgC20N2F28", "space_group": "P-1", "property": "orbital make-up of the electronic states", "method": {"name": "r²SCAN+rVV10, with Löwdin's projections of the states", "program": "our DFT code", "known_error": "In our tests on 61 crystals, our DFT code and VASP agreed within 0.05 eV on a centre and 1 point on a share nine times in ten, but another choice of orbitals often changes a share by 10 to 60% of itself, and typically moves a centre by 0.1 eV, or by 0.3 for an early metal's d and 0.7 for a metal's p."}, "notes": ["Our DFT code projects the states on free atoms' orbitals, made orthogonal by Löwdin's method, and our own script averages over energy, so counts and shares are approximate.", "A shell's centre is the mean energy of the middle 80% of its filled states, over all its element's atoms, and its marks are the means around their 10% and 90% points. Its count includes its share of the bonds, so a formally empty shell has one too.", "Energies are from the valence-band top, and states are counted down to −12 eV. A shell may have gaps between its marks, so its centre is a mean and needn't be a level. Weight in a distant band can pull a mark far out, and the centre too.", "The shares of the highest filled and the lowest empty state are means over any states that are degenerate with them. Those within 0.3 eV can differ, since a flatter band nearby can outweigh that state.", "The remaining notes are on the crystal's structure and ground state.", "In a crystal of molecules, the gap in r²SCAN+rVV10 was typically 35 to 45% narrower than by G₀W₀ in our tests."], "caution": "Some of these results are doubtful; see the notes after them.", "values": {"filled_shells": {"C 2p": {"electrons_per_atom": 2.0, "centre_eV": -6.86, "lower_mark_eV": -10.8, "upper_mark_eV": -0.9}, "N 2p": {"electrons_per_atom": 4.0, "centre_eV": -3.01, "lower_mark_eV": -8.4, "upper_mark_eV": -0.1}, "F 2p": {"electrons_per_atom": 5.1, "centre_eV": -6.59, "lower_mark_eV": -10.1, "upper_mark_eV": -4.4}}, "shares_within_0.3_eV_of_the_valence_band_top_percent": {"N 2p": 52, "C 2p": 33, "F 2p": 9, "the rest": 6}, "shares_within_0.3_eV_of_the_conduction_band_bottom_percent": {"C 2p": 35, "F 2p": 16, "N 2p": 1, "the rest": 49}, "shares_of_the_highest_filled_state_percent": {"C 2p": 44, "N 2p": 39, "F 2p": 11, "the rest": 6}, "shares_of_the_lowest_empty_state_percent": {"C 2p": 31, "F 2p": 15, "the rest": 54}}, "structure": {"cell": {"a": 6.591, "b": 9.763, "c": 10.278, "alpha": 63.59, "beta": 87.55, "gamma": 75.67}, "sites": [["Mg", "1a", 0, 0, 0], ["C", "2i", 0.1168, 0.839, 0.2966], ["C", "2i", 0.1262, 0.13, 0.693], ["C", "2i", 0.1812, 0.9954, 0.2631], ["C", "2i", 0.2281, 0.7107, 0.4467], ["C", "2i", 0.2805, 0.5257, 0.2299], ["C", "2i", 0.3124, 0.6774, 0.1794], ["C", "2i", 0.3471, 0.4241, 0.8939], ["C", "2i", 0.3838, 0.5727, 0.8404], ["C", "2i", 0.4302, 0.4022, 0.2221], ["C", "2i", 0.5034, 0.6968, 0.1177], ["N", "2i", 0.1578, 0.8073, 0.1736], ["F", "2i", 0.1038, 0.1045, 0.1207], ["F", "2i", 0.1013, 0.4964, 0.2862], ["F", "2i", 0.1053, 0.0653, 0.3455], ["F", "2i", 0.1925, 0.256, 0.6662], ["F", "2i", 0.1688, 0.5773, 0.491], ["F", "2i", 0.1716, 0.3983, 0.9588], ["F", "2i", 0.1825, 0.763, 0.548], ["F", "2i", 0.2037, 0.0736, 0.6008], ["F", "2i", 0.2175, 0.0149, 0.8312], ["F", "2i", 0.2426, 0.6902, 0.8514], ["F", "2i", 0.3953, 0.259, 0.2727], ["F", "2i", 0.3873, 0.9737, 0.2651], ["F", "2i", 0.4367, 0.6762, 0.4418], ["F", "2i", 0.4572, 0.1607, 0.9361]], "relaxed_in": "r²SCAN+rVV10", "starting_structure": "a measured one from the Crystallography Open Database"}, "ground_state": {"method": "r²SCAN+rVV10", "program": "our DFT code", "energy_above_hull_meV_per_atom": 309, "magnetic_order": "none"}, "notes_on_the_results": {"notes": ["What a shell has below the lowest energy that is counted, as in the 2s bands of N, O and F, is left out, so its count can be short. That limit may run through a band here, so the marks and centres of C 2p and F 2p may depend on it.", "The rest of the states lies in shells that aren't named, such as most elements' outer s, or in no orbital, as between the atoms. At the conduction-band bottom it is so large that the named shells are a poor description. Most metals' empty p shells aren't projected on, so their neighbours' counts and shares take in part of that weight.", "The remaining notes are on the crystal's structure and ground state.", "Its volume ends 5% smaller than in the measured structure from which it began. The calculation leaves out thermal and zero-point expansion."]}, "run_times": {"this_property": ["Our DFT code, r²SCAN+rVV10 single point with density of states (51 atoms, 36 k-points, 378-point k-mesh for the density of states): 7.9 min on 16 vCPUs (Intel Xeon)."]}}